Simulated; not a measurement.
{"formula": "Y5RhTe4", "space_group": "I4/mmm", "property": "band gap", "method": {"name": "HSE06, without phonons or spin–orbit coupling, but for the values that name the coupling", "program": "dft", "known_error": "In our tests HSE06 closed several narrow gaps, of up to 0.3 eV, and an optical one of 0.75 eV. A zero can also be false where the real crystal has a lower symmetry."}, "notes": ["The calculation keeps the crystal's symmetry, so it could miss a gap that needs orbitals or charges to order, or atoms to pair."], "structure": {"cell": {"a": 4.255, "c": 30.83}, "sites": [["Y", "2a", 0, 0, 0], ["Y", "4e", 0, 0, 0.2096], ["Y", "4e", 0, 0, 0.4178], ["Rh", "2b", 0, 0, 0.5], ["Te", "4e", 0, 0, 0.104], ["Te", "4e", 0, 0, 0.3095]], "relaxed_in": "r²SCAN+rVV10", "starting_structure": "a calculated one from the Alexandria database"}, "values": {"band_gap_eV": 0.0, "band_gap_with_spin_orbit_eV": 0.0}, "ground_state": {"method": "r²SCAN+rVV10", "program": "dft", "energy_above_hull_meV_per_atom": 67, "band_gap_eV": 0.0, "band_gap_with_spin_orbit_eV": 0.0, "magnetic_order": "none"}, "notes_on_the_results": {"notes": ["When HSE06 is made self-consistent with spin–orbit coupling, there is still no gap."]}, "run_times": {"this_property": ["HSE06 single point with band energies (10 atoms, 49 k-points, bands at 8 k-points): 23 s on 16 vCPUs (AMD EPYC).", "HSE06 single point (10 atoms, 49 k-points): 20 s on 16 vCPUs (AMD EPYC).", "r²SCAN+SOC single point with band energies (10 atoms, 128 k-points, with a search for the band edges over many further k-points): 18 s on 16 vCPUs (AMD EPYC).", "HSE06+SOC single point with band energies (10 atoms, 49 k-points, bands at 3 k-points): 1.8 min on 32 vCPUs (AMD EPYC).", "r²SCAN single point, 2 runs (10 atoms): 10 s (49 k-points) and 20 s (324 k-points) on 4 vCPUs (AMD EPYC).", "r²SCAN single point with band energies (10 atoms, 243 k-points, bands at 106 k-points): 13 s on 16 vCPUs (AMD EPYC).", "Together these used 79 vCPU-minutes."]}}